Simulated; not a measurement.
{"material": "amorphous SiO₂/largely crystalline HfO₂ with an oxide layer of 75% Ge and 25% Gd", "family": "dipole layers between amorphous silica and largely crystalline hafnia", "design": {"dopant": "Gd", "codopant": "Ge", "share": 75}, "added_cations_1e14_per_cm2": {"Gd": 1.81, "Ge": 5.44}, "method": "Learned potentials made this structure. NEP89 quenched the two films, and PET-MAD relaxed them, and then, with every mass set to 25 u, melted the middle of the stack at 5000 K, held it at 3200 K for 4.5 ps, cooled it to 1400 K in 9 ps and then to 100 K, and relaxed it. r²SCAN in VASP at 420 eV (PAW, Γ point, dipole correction) then relaxed it for up to 12 steps, towards 0.12 eV/Å. Atoms tagged 0 stayed where the potentials put them, and those tagged 2 moved as one body. A threshold shift is the vacuum step of a blank, which is the same stack with a layer of HfO₂, less this stack's. The learned potential is poor for open 4f shells, so it melted Y in place of Gd, and only the DFT relaxation tells the two apart. There Gd is trivalent, with its 4f electrons held in the core, so their levels are left out of the gap. Our DFT code has no PAW file of Eu, Gd or Yb with 4f in the core, so VASP calculated these cells. The undoped ones are our DFT code's.", "check_against_measurements": "This method missed its check: for six elements, differences between mean shifts were 0.32 V off, where 0.25 was allowed and predicting no change gives 0.44. That supports a large change's direction, and not its size. The other quantities are unchecked. Measured with Gd alone, in other stacks: about −0.35 V from a cap of unknown dose, though +0.11 V without the gate's silicon overlayer (Caraveo-Frescas et al., Applied Physics Letters, 2012). No measured shift was compared for Ge.", "limits": "There is no silicon channel, gate metal or fixed charge, and the layer was put at the interface by hand. The potentials have no explicit long-range electrostatics. PET-MAD's energies favour large dipoles more than r²SCAN's do, so it probably exaggerates differences between layers. The slab's free faces can set its gap. The melt's height is fixed by an assumed volume for each oxide, which the added thickness mostly repeats.", "note": "This is one small glass. Its step scatters from glass to glass by 0.6 to 1.2 V, depending on the layer, so only the mean of many is a prediction. A state's shares are of its weight inside VASP's PAW spheres, and another division would give other shares.", "zero_of_the_shifts": "The blank only adds HfO₂ to HfO₂, which should shift nothing, yet its vacuum step lies 0.26 ± 0.05 V from that of the stack with no layer, for an unknown cause. So the zero of these shifts is unsure by about that much, and those from the blank were mostly more negative than the measured ones. This layer's mean shift is negative from the blank and positive from the stack with no layer, so the calculation doesn't show which way it moves a threshold.", "threshold_shift_of_all_cells_V": {"mean": -0.176, "standard_error": 0.08, "cells": 125, "mean_from_the_stack_with_no_layer": 0.092}, "r2SCAN": {"vacuum_step_hafnia_less_silica_eV": -2.187, "slab_gap_eV": 3.713, "highest_filled_state_shares": {"O": 0.93, "Si": 0.01, "Hf": 0.01, "Gd": 0.05, "Ge": 0.0}, "lowest_empty_state_shares": {"O": 0.43, "Si": 0.02, "Hf": 0.11, "Gd": 0.14, "Ge": 0.29}, "threshold_shift_V": -0.199, "largest_force_left_eV_per_angstrom": 0.519, "dopants": {"Gd": {"effective_coordination_number": 3.4, "oxygen_bond_angstrom": 2.182, "share_of_its_oxygens_on_Si": 1.0, "share_of_its_oxygens_on_Hf": 0.0}, "Ge": {"effective_coordination_number": 4.1, "oxygen_bond_angstrom": 1.77, "share_of_its_oxygens_on_Si": 0.3, "share_of_its_oxygens_on_Hf": 0.45}}, "Si_O_Si_bridges": 41, "oxygens_on_one_Si": 14, "O_O_bonds": 0}, "structure_from_the_learned_potentials": {"cell_angstrom": [10.5, 10.5, 29.0], "elements": "O Si Si Si O O O Si O O O Si Si O Si O Si Si Si O Si O O Si O O O Si Si O O O O O Si O O Si O O Si O O O O Si O O Si O O O O Si O Si O O O Si Si O O Si O O O O O O O O Hf O O Hf O O O O Hf O O Hf Hf O Hf O O O Hf O Hf O O O O O Hf O Hf O O O Hf O O Hf O O Hf Hf O O Hf O O O O Hf Hf O O O O Hf O Hf O O Hf O O O Hf O O O Hf O Hf O O Hf O Gd O O Gd Ge O O O O Ge O O O O Ge O Ge O O Ge Ge O", "tags": "11100011111001000110111001011001110001011000001100101011000001110010000121212211121221122211111221212111221211112122221122111122221211222222112111111111111111111111111", "positions_angstrom": [[2.832, 3.033, 15.063], [4.042, 2.973, 11.068], [6.608, 7.018, 9.035], [1.159, 3.825, 5.878], [6.919, 7.622, 5.893], [6.469, 1.469, 6.115], [10.31, 4.274, 9.861], [6.96, 4.253, 10.75], [0.712, 7.198, 11.362], [7.899, 0.581, 11.039], [4.528, 9.656, 11.206], [8.874, 3.632, 6.203], [10.361, 4.846, 8.378], [2.316, 0.721, 13.93], [3.841, 4.795, 5.681], [1.033, 4.197, 7.464], [7.846, 0.888, 6.792], [7.222, 1.316, 9.753], [4.3, 0.139, 9.925], [4.77, 3.497, 5.282], [10.147, 4.706, 15.003], [10.397, 0.758, 10.344], [2.219, 8.829, 12.812], [8.081, 8.376, 6.777], [1.217, 0.791, 8.114], [7.874, 4.89, 11.983], [1.856, 8.238, 7.295], [2.164, 9.602, 14.191], [0.754, 10.306, 9.351], [8.982, 2.022, 6.496], [10.392, 9.069, 8.747], [3.084, 3.061, 12.412], [5.858, 7.899, 10.102], [5.609, 7.363, 12.564], [2.26, 1.358, 7.012], [3.602, 4.779, 7.28], [3.718, 9.927, 8.505], [9.41, 0.638, 11.601], [2.317, 4.683, 5.089], [7.513, 2.919, 9.973], [3.185, 2.116, 13.765], [7.567, 8.204, 8.336], [1.594, 2.268, 5.863], [10.159, 4.002, 5.251], [4.715, 6.122, 5.36], [6.066, 3.047, 6.165], [5.551, 3.632, 11.428], [5.696, 0.886, 9.607], [0.318, 7.854, 7.771], [0.245, 6.421, 8.544], [1.815, 9.507, 10.316], [8.157, 9.908, 6.236], [9.628, 1.902, 12.627], [4.162, 3.597, 8.223], [9.024, 0.41, 15.006], [4.835, 8.04, 11.329], [7.372, 3.883, 5.641], [3.384, 2.216, 7.824], [7.768, 0.681, 8.378], [3.17, 9.232, 7.128], [5.41, 7.195, 6.37], [3.784, 3.921, 9.755], [6.985, 5.558, 9.719], [1.954, 8.197, 11.332], [5.585, 6.609, 7.884], [2.811, 0.039, 6.235], [3.574, 1.468, 10.571], [9.612, 7.793, 6.65], [8.996, 4.578, 7.526], [4.389, 8.449, 6.438], [5.712, 3.369, 7.737], [3.354, 7.399, 11.018], [4.164, 0.077, 23.482], [0.445, 4.85, 13.625], [5.637, 0.078, 22.097], [3.192, 0.11, 19.716], [2.872, 8.834, 23.855], [8.157, 7.076, 21.903], [7.019, 8.8, 20.184], [6.53, 6.746, 18.497], [0.443, 1.791, 18.66], [8.16, 3.577, 21.904], [7.051, 0.225, 18.407], [4.165, 3.578, 23.485], [6.749, 5.33, 22.389], [4.592, 0.057, 18.245], [0.312, 5.4, 18.467], [5.632, 7.078, 22.095], [0.066, 1.827, 23.905], [0.065, 8.829, 23.908], [5.815, 1.773, 18.412], [9.455, 5.354, 19.993], [8.355, 3.553, 19.821], [7.036, 1.879, 20.251], [1.709, 5.301, 20.132], [2.911, 0.078, 21.897], [5.312, 8.826, 23.91], [1.73, 8.807, 20.223], [9.417, 3.577, 23.486], [4.253, 7.775, 17.632], [1.498, 5.332, 22.383], [1.769, 1.911, 20.21], [9.79, 3.514, 18.304], [8.728, 5.474, 14.903], [1.502, 1.829, 22.382], [0.381, 7.081, 22.092], [9.716, 9.76, 12.438], [6.752, 1.828, 22.39], [4.336, 5.48, 20.002], [9.567, 1.798, 20.122], [5.82, 8.927, 18.506], [8.269, 7.038, 19.747], [5.637, 3.578, 22.098], [4.246, 4.374, 17.867], [1.501, 8.83, 22.381], [0.386, 0.079, 22.092], [0.063, 5.329, 23.908], [5.31, 5.329, 23.911], [7.271, 8.718, 17.064], [3.089, 3.705, 19.727], [9.414, 7.078, 23.485], [8.163, 0.072, 21.905], [1.684, 7.087, 18.27], [1.842, 3.502, 18.099], [1.761, 0.065, 18.328], [8.433, 0.084, 19.821], [2.909, 3.58, 21.901], [9.419, 0.075, 23.484], [8.123, 5.33, 23.859], [8.126, 1.83, 23.86], [0.421, 8.826, 18.635], [2.869, 5.334, 23.854], [8.295, 8.298, 14.374], [6.997, 5.249, 20.33], [6.75, 8.828, 22.388], [2.905, 7.087, 21.899], [0.384, 3.58, 22.093], [2.873, 1.831, 23.854], [4.162, 7.08, 23.483], [5.313, 1.828, 23.911], [3.089, 7.179, 19.733], [3.391, 6.062, 15.525], [8.123, 8.827, 23.861], [2.728, 4.425, 16.38], [9.901, 3.07, 15.281], [10.263, 5.331, 11.67], [4.743, 1.715, 13.745], [9.819, 0.082, 18.247], [7.082, 6.199, 13.65], [6.928, 8.839, 15.425], [3.275, 9.02, 15.241], [7.308, 2.444, 14.196], [6.741, 3.728, 18.439], [5.663, 2.004, 16.454], [6.017, 1.46, 14.874], [9.667, 7.105, 18.184], [4.25, 2.046, 19.711], [0.677, 5.075, 16.313], [9.519, 8.785, 20.056], [4.076, 7.599, 15.896], [4.268, 8.78, 19.999], [8.995, 2.013, 14.267], [6.228, 10.231, 14.697], [5.76, 7.478, 15.226], [5.75, 5.189, 18.886], [9.617, 9.502, 14.152], [0.684, 9.228, 14.87]]}, "structure_after_r2SCAN": {"cell_angstrom": [10.5, 10.5, 29.0], "elements": "O Si Si Si O O O Si O O O Si Si O Si O Si Si Si O Si O O Si O O O Si Si O O O O O Si O O Si O O Si O O O O Si O O Si O O O O Si O Si O O O Si Si O O Si O O O O O O O O Hf O O Hf O O O O Hf O O Hf Hf O Hf O O O Hf O Hf O O O O O Hf O Hf O O O Hf O O Hf O O Hf Hf O O Hf O O O O Hf Hf O O O O Hf O Hf O O Hf O O O Hf O O O Hf O Hf O O Hf O Gd O O Gd Ge O O O O Ge O O O O Ge O Ge O O Ge Ge O", "tags": "11100011111001000110111001011001110001011000001100101011000001110010000121212211121221122211111221212111221211112122221122111122221211222222112111111111111111111111111", "positions_angstrom": [[2.616, 3.402, 14.917], [3.964, 3.058, 11.062], [6.59, 7.046, 9.035], [1.159, 3.825, 5.878], [6.919, 7.622, 5.893], [6.469, 1.469, 6.115], [10.283, 4.304, 9.873], [6.898, 4.282, 10.711], [0.593, 7.46, 11.323], [7.806, 0.645, 11.02], [4.546, 9.7, 11.204], [8.874, 3.632, 6.203], [10.361, 4.846, 8.378], [2.084, 1.05, 13.853], [3.841, 4.795, 5.681], [1.033, 4.197, 7.464], [7.846, 0.888, 6.792], [7.145, 1.339, 9.709], [4.253, 0.174, 9.924], [4.77, 3.497, 5.282], [9.817, 5.059, 14.874], [10.295, 0.815, 10.291], [2.058, 9.079, 12.845], [8.081, 8.376, 6.777], [1.217, 0.791, 8.114], [7.776, 4.858, 11.982], [1.856, 8.238, 7.295], [1.991, 9.944, 14.171], [0.697, 10.355, 9.342], [8.982, 2.022, 6.496], [10.392, 9.069, 8.747], [2.892, 3.302, 12.288], [5.774, 7.88, 10.091], [5.517, 7.297, 12.542], [2.26, 1.358, 7.012], [3.602, 4.779, 7.28], [3.718, 9.927, 8.505], [9.321, 0.793, 11.563], [2.317, 4.683, 5.089], [7.392, 2.948, 9.93], [2.968, 2.416, 13.675], [7.567, 8.204, 8.336], [1.594, 2.268, 5.863], [10.159, 4.002, 5.251], [4.715, 6.122, 5.36], [6.066, 3.047, 6.165], [5.469, 3.758, 11.464], [5.625, 0.926, 9.524], [0.318, 7.854, 7.771], [0.245, 6.421, 8.544], [1.813, 9.675, 10.327], [8.157, 9.908, 6.236], [9.456, 2.156, 12.489], [4.162, 3.597, 8.223], [8.842, 0.795, 14.942], [4.779, 8.072, 11.334], [7.372, 3.883, 5.641], [3.384, 2.216, 7.824], [7.768, 0.681, 8.378], [3.17, 9.232, 7.128], [5.41, 7.195, 6.37], [3.772, 3.967, 9.728], [7.03, 5.607, 9.719], [1.872, 8.396, 11.38], [5.585, 6.609, 7.884], [2.811, 0.039, 6.235], [3.574, 1.519, 10.636], [9.612, 7.793, 6.65], [8.996, 4.578, 7.526], [4.389, 8.449, 6.438], [5.712, 3.369, 7.737], [3.245, 7.535, 11.118], [3.696, 0.646, 23.203], [0.168, 5.186, 13.533], [5.169, 0.647, 21.818], [2.708, 0.677, 19.456], [2.404, 9.404, 23.576], [7.689, 7.645, 21.624], [6.55, 9.354, 19.943], [6.114, 7.277, 18.234], [-0.02, 2.354, 18.396], [7.692, 4.146, 21.625], [6.558, 0.782, 18.221], [3.697, 4.147, 23.206], [6.281, 5.899, 22.11], [4.115, 0.616, 17.998], [-0.146, 6.004, 18.23], [5.164, 7.648, 21.816], [-0.402, 2.396, 23.626], [-0.403, 9.398, 23.629], [5.35, 2.33, 18.19], [8.975, 5.945, 19.723], [7.91, 4.127, 19.556], [6.565, 2.469, 19.989], [1.248, 5.842, 19.843], [2.443, 0.648, 21.618], [4.844, 9.395, 23.631], [1.265, 9.385, 19.951], [8.949, 4.146, 23.206], [3.823, 8.182, 17.515], [1.03, 5.901, 22.104], [1.286, 2.46, 19.958], [9.373, 4.11, 18.079], [8.362, 5.736, 14.813], [1.034, 2.399, 22.103], [-0.087, 7.65, 21.813], [9.667, 10.005, 12.502], [6.284, 2.397, 22.111], [3.86, 6.03, 19.728], [9.084, 2.374, 19.844], [5.337, 9.501, 18.3], [7.807, 7.617, 19.468], [5.169, 4.148, 21.819], [3.821, 4.826, 17.641], [1.033, 9.399, 22.102], [-0.082, 0.648, 21.813], [-0.405, 5.898, 23.629], [4.842, 5.898, 23.632], [6.801, 9.308, 16.922], [2.63, 4.238, 19.475], [8.946, 7.647, 23.206], [7.695, 0.641, 21.626], [1.215, 7.669, 18.027], [1.449, 3.927, 17.831], [1.294, 0.633, 18.063], [7.982, 0.648, 19.565], [2.441, 4.149, 21.622], [8.951, 0.645, 23.205], [7.655, 5.899, 23.58], [7.658, 2.399, 23.581], [-0.037, 9.405, 18.364], [2.401, 5.903, 23.575], [8.252, 8.59, 14.517], [6.53, 5.792, 20.076], [6.282, 9.397, 22.109], [2.437, 7.656, 21.62], [-0.084, 4.149, 21.814], [2.405, 2.4, 23.575], [3.694, 7.649, 23.204], [4.845, 2.397, 23.632], [2.649, 7.751, 19.449], [3.072, 6.439, 15.312], [7.655, 9.396, 23.582], [2.328, 4.834, 16.156], [9.672, 3.416, 15.172], [10.046, 5.62, 11.531], [4.525, 1.998, 13.623], [9.353, 0.654, 18.007], [6.544, 5.715, 13.612], [6.697, 9.05, 15.249], [3.188, 9.452, 15.159], [7.104, 2.784, 14.091], [6.306, 4.278, 18.171], [5.412, 2.392, 16.21], [5.832, 1.681, 14.709], [9.209, 7.676, 17.916], [3.776, 2.587, 19.479], [0.302, 5.558, 16.148], [9.048, 9.349, 19.773], [3.837, 7.931, 15.763], [3.788, 9.364, 19.771], [8.816, 2.34, 14.112], [6.116, 10.48, 14.409], [5.52, 7.698, 15.154], [5.304, 5.735, 18.64], [9.475, 9.824, 14.219], [0.557, 9.615, 14.956]]}, "run_times": ["melt and quench of 2 cells with the learned potential PET-MAD, 64 runs (167 atoms): 2,115 to 6,260 s each on 4 vCPUs (AMD EPYC, Intel Xeon).", "r²SCAN relaxation in VASP, 127 runs (167 atoms): 898 to 16,058 s each on 16 vCPUs (AMD EPYC, Intel Xeon).", "HSE06 single point in VASP, 4 runs (167 atoms): 1,691 to 2,529 s each on 16 vCPUs (AMD EPYC).", "r²SCAN relaxation in VASP, with no result as it passed its time limit: 24,004 s on 16 vCPUs (AMD EPYC)."]}